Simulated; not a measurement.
{"formula": "ErTl3", "space_group": "Pm-3m", "property": "electric field gradients and quadrupole couplings", "method": {"name": "r²SCAN", "program": "our DFT code", "known_error": "In our tests on 74 crystals, 83 quadrupole couplings of various elements lay typically 10% from the measured ones, and within 25% four times in five, though small ones can be far off."}, "notes": ["The gradients are for atoms at rest. Vzz is the tensor's principal value of largest size.", "Spin–orbit coupling is left out, which can move the gradients at and beside Tl. In our tests it moved some heavy elements' by next to nothing, and Bi's in Bi₂Se₃ by over half.", "We haven't compared a gradient at Tl with measurement, so the known error doesn't cover it.", "In our tests on five metals of lanthanides with 4f in the core, each relaxed in both codes, our DFT code's and VASP's gradients at atoms other than the lanthanide and Pt differed by up to a quarter, and small ones and their asymmetries by more.", "The remaining notes are on the crystal's structure and ground state.", "Er is calculated as trivalent, with its 4f electrons held in the core, so their moment and levels are left out. Its PAW file is pslibrary's, regenerated with an added f projector that was set by agreement with VASP.", "The ground state's values with spin–orbit coupling are our DFT code's without it, plus the changes that VASP finds in r²SCAN, since our DFT code can't add it with our PAW files that hold 4f electrons in the core."], "caution": "The crystal's structure or ground state is in some doubt; see the notes after the results.", "values": {"sites": {"Er": {"Vzz_1e21_V_per_m2": 0.0}, "Tl": {"Vzz_1e21_V_per_m2": 28.9, "asymmetry": 0.0, "Vzz_axis": "along ⟨100⟩"}}}, "structure": {"cell": {"a": 4.702}, "sites": [["Er", "1a", 0, 0, 0], ["Tl", "3c", 0, 0.5, 0.5]], "relaxed_in": "r²SCAN", "starting_structure": "a measured one from the Crystallography Open Database"}, "ground_state": {"method": "r²SCAN", "program": "our DFT code", "energy_above_hull_meV_per_atom": 0, "magnetic_order_without_4f_moments": "none"}, "notes_on_the_results": {"notes": ["Among the atoms of Tl, Vzz lies along 3 different directions.", "By Löwdin's projections, Tl's p orbital along the axis of Vzz holds 0.50 electrons, and the two across it 0.69 each on average. These counts move charge from anions to cations, so they compare only between sites with like neighbours, and to about 0.03 electron. In our tests an imbalance of under 0.2 electron followed the gradient poorly.", "The remaining notes are on the crystal's structure and ground state.", "Learned potentials relaxed some other structures of this formula and put them higher, and DFT didn't calculate them, so one may still be lower."]}, "run_times": {"this_property": ["Our DFT code, r²SCAN single point with electric field gradients, 2 runs (4 atoms): 12 s (4,000 k-points) and 23 s (9,826 k-points) on 4 vCPUs (Intel Xeon).", "Our DFT code, r²SCAN single point (4 atoms, 2,048 k-points): 8 s on 4 vCPUs (AMD EPYC).", "Together these used 2.9 vCPU-minutes."]}}